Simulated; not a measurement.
{"formula": "RbSn(SO4)2", "space_group": "P-3", "property": "refractive index and optical absorption", "method": {"name": "r²SCAN by independent particles, moved to HSE06's gap, without excitons, local fields, phonons or spin–orbit coupling", "program": "dft", "known_error": "We have no test on magnets, and in our tests on 54 other crystals with direct gaps over 1.2 eV, it missed the refractive index measured below the gap by 3% on average."}, "notes": ["In a magnet one shift for all transitions is crude, and those within an ion's own shell, which colour many such crystals, are missing.", "The onsets share the error of HSE06's gap. We have no test on such magnets, and in our tests on 44 magnetic insulators of 3d metals HSE06 missed the measured gap by 0.7 eV on average.", "Coordinates of k are in the reciprocal axes of the conventional cell.", "The remaining notes are on the crystal's structure and ground state.", "r²SCAN can choose the wrong magnetic order, or give one to a crystal that really has none."], "caution": "The crystal's structure or ground state is in some doubt; see the notes after the results.", "values": {"refractive_index_at_long_wavelengths": 1.7, "electronic_permittivity": 2.88, "refractive_index_at_589_nm": 1.73, "refractive_index_at_589_nm_by_polarisation": {"across c": 1.72, "along c": 1.76}, "birefringence_at_long_wavelengths": 0.036, "birefringence_at_589_nm": 0.042, "abbe_number": null, "onset_of_direct_absorption_at_1_per_μm_eV": 4.28, "onset_above_band_gap_eV": 3.07, "onset_of_direct_absorption_at_10_per_μm_eV": 4.44, "direct_absorption_at_589_nm_per_μm": 0, "efficiency_of_an_ideal_solar_cell_0.5_μm_thick_by_direct_absorption_percent": 0.0}, "structure": {"cell": {"a": 4.993, "c": 8.584}, "sites": [["Rb", "1a", 0, 0, 0], ["Sn", "1b", 0, 0, 0.5], ["S", "2d", "1/3", "2/3", 0.2789], ["O", "2d", "1/3", "2/3", 0.1099], ["O", "6g", 0.0605, 0.3775, 0.3388]], "relaxed_in": "r²SCAN", "starting_structure": "a calculated one from the Alexandria database"}, "ground_state": {"method": "r²SCAN", "program": "dft", "energy_above_hull_meV_per_atom": 67, "magnetic_order": "ferromagnetic", "kind_of_order_is_decided_in_this_method": false}, "notes_on_the_results": {"notes": ["Every transition is moved up by 1.07 eV, which makes the least direct gap 4.16 eV, as in HSE06. The band gap in HSE06 is 1.21 eV, and without a phonon or the flip of a spin nothing is absorbed between the two.", "The transition across r²SCAN's least direct gap, at a point near k = (0.01, 0.01, 0.19), is weak: its Kane energy 2|p|²/m is 0.04 eV, as a mean over polarisations (0.06 across c and 0.00 along c). That is summed over the 2 transitions within about 0.03 eV of the lowest. The first transition at that point whose mean Kane energy is 1 eV or more lies 1.60 eV higher.", "Some polarisation reaches 1 per μm at 4.25 eV, and at 4.34 eV all of them do, a spread of 0.09 eV. By axis, it is first reached at 4.34 eV across c and 4.25 eV along c.", "Up to 11 eV, the mean ε₂, smoothed by 0.1 eV, has 7 peaks, of which the lowest in energy and the most prominent are 2.0 at 4.6 eV, 2.9 at 6.1 eV, 1.5 at 8.9 eV and 3.5 at 10.7 eV.", "The mean index rises by 0.0252 from 656 to 486 nm, for an Abbe number of 29.0, which doesn't count, since with the flip of a spin the crystal could absorb some of that light across its band gap.", "Sunlight (AM1.5G) offers 39.3 mA/cm² above the band gap of 1.21 eV, of which a film 500 nm thick on a mirror, with no reflection at its front, absorbs 0.0 by direct transitions. With only the radiative loss of a perfect absorber with that gap, a film's efficiency would be 0.0%.", "The remaining notes are on the crystal's structure and ground state.", "The magnetic order is undecided, since the lowest states are too close to rank with confidence.", "The gap depends on the order: in r²SCAN and on the same k-points, another state, with opposed spins and no net moment, has a gap that is 0.07 eV wider.", "In r²SCAN, a gap as narrow as this crystal's is often half the real one, or less.", "By the formula's charges, its Sn has a partly filled s shell, so in the real crystal those ions may split into two valences, and have no moments. In our tests the lowest forms of BaBiO₃, SrBiO₃ and BiO₂ had two Bi sites and no moments."]}, "run_times": {"this_property": ["HSE06 single point with band energies (12 atoms, 48 k-points, bands at 5 k-points, spin-polarised): 42 s on 16 vCPUs (Intel Xeon).", "r²SCAN single point with independent-particle optics (12 atoms, 288 k-points, 81 bands, k·p interpolation between the k-points, spin-polarised): 21 s on 16 vCPUs (Intel Xeon).", "r²SCAN single point with independent-particle optics (12 atoms, 288 k-points, 1 k-point for the optics, 21 empty bands, spin-polarised): 27 s on 16 vCPUs (Intel Xeon).", "Together these used 24 vCPU-minutes."]}}